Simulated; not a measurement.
{"material": "Hf₂Ga₃ on diamond(001)", "family": "contacts to diamond", "design": {"semiconductor": "diamond", "face": "(001)", "contact": "Hf2Ga3", "termination": null}, "name": "Hf₂Ga₃ on diamond(001)", "semiconductor": "diamond", "semiconductor_face": "(001)", "contact": "Hf2Ga3", "contact_structure": "relaxed from COD 1522706", "contact_space_group": "Fdd2", "spin": "none, so any magnetic order is left out", "terminating_element": null, "segregated_element": null, "method": "Periodic cells of alternating semiconductor and contact, each with two interfaces and its own orientation of the contact, which takes the strain. The learned potential PET-MAD chose each cell's endings and arrangement. Our DFT code then relaxed all but the semiconductor's middle in r²SCAN (PAW, 480 eV). A barrier joins r²SCAN's Fermi level to the bulk's HSE06 band edges through the electrostatic potential in that middle, with spin–orbit coupling in the valence edge. It and the interface energy are means of the cell's two interfaces. The interface energy is against the bulk semiconductor and the strained contact, whose strain energy is the learned potential's, at the chemical potentials given, which are in the middle of any range that is left free, and against the pure element for any added atoms. That with no reservoir has each cell at the potentials that favour it least, of those that the two crystals allow. A relaxation has settled once its forces are under 0.12 eV/Å and the next step promises under 0.03 eV, or once they are under 0.35 eV/Å and two steps have gained under 0.03 eV.", "check_against_measurements": {"summary": "This method failed its comparison with measurements on such contacts. Against published hole barriers of 38 contacts on bare or terminated diamond, it was 0.62 eV off (root mean square), and 0.31 eV too high on average. The difference between two contacts or terminations was 0.66 eV off, which ties with the 0.67 eV of predicting none. Compounds and interface energies are unchecked. That comparison came before terminated faces were made to keep their order, and a rerun of most of those cases was no better. The calculated gap is 5.30 eV, against a measured 5.47 (as quoted by Baumann and Nemanich, Journal of Applied Physics 83, 2072, 1998). So these values are this method's, and aren't known to be a real contact's.", "properties": {}}, "notes": ["with one cell, the barrier is that of the arrangement found, and another search could give a different one", "every interface is clean and at 0 K; the search lets the outer 3 to 4 Å of each crystal mix, which for a reactive metal can take up most or all of the contact, as that may be only 11 Å thick", "the search is short and can miss the lowest arrangement, and the barriers have no image lowering or band bending", "the k-mesh is shifted to leave out the zone's centre, so states at a band's very edge aren't sampled; a negative barrier means that the Fermi level lies in the band, and its size is rough", "VASP supplied the band edges' small steps from the k-mesh to the true extrema, and the spin–orbit shift"], "electron_barrier_eV": 3.91, "hole_barrier_eV": 1.38, "hse06_band_gap_eV": 5.3, "interface_energy_J_per_m2": 3.65, "interface_energy_with_no_reservoir_J_per_m2": 3.74, "values_are": "means over the cells", "cells_without_a_result": 0, "barrier_standard_error_eV": 0.14, "barrier_standard_error_is": "from the 0.14 eV by which such a contact's cells usually scatter", "chemical_potentials_against_the_elements_eV": {"C": 0.0, "Hf": -0.7, "Ga": -0.47}, "cells": [{"contact_face": "(100)", "contact_strains_percent": [6.0, -3.3], "area_angstrom2": 38.0, "formula": "C120Ga20Hf14", "electron_barrier_eV": 3.91, "hole_barrier_eV": 1.38, "interface_energy_J_per_m2": 3.65, "k_mesh": [6, 4, 1], "largest_force_eV_per_angstrom": 0.325, "relaxation_settled": true, "thickest_mixed_layer_angstrom": 0.0, "contact_atoms": 34, "contact_atoms_over_3.6_angstrom_from_the_semiconductors": 24, "structure_from_the_learned_potential": {"lattice_angstrom": [[2.518, 5.035, 0.0], [-5.035, 5.035, 0.0], [1.266, -1.262, 34.473]], "species": ["Hf", "Ga", "Ga", "Ga", "Hf", "Ga", "Hf", "C", "C", "C", "C", "C", "C", "C", "C", "C", "C", "C", "C", "C", "C", "C", "C", "C", "C", "C", "C", "C", "C", "C", "C", "C", "C", "C", "C", "C", "C", "C", "C", "C", "C", "C", "C", "C", "C", "C", "C", "C", "C", "C", "C", "C", "C", "C", "C", "C", "C", "C", "C", "C", "C", "C", "C", "C", "C", "C", "C", "C", "C", "C", "C", "C", "C", "C", "C", "C", "C", "C", "C", "C", "C", "C", "C", "C", "C", "C", "C", "C", "C", "C", "C", "C", "C", "C", "C", "C", "C", "C", "C", "C", "C", "C", "C", "C", "C", "C", "C", "C", "C", "C", "C", "C", "C", "C", "C", "C", "C", "C", "C", "C", "C", "C", "C", "C", "C", "C", "C", "Hf", "Ga", "Hf", "Ga", "Ga", "Ga", "Hf", "Hf", "Ga", "Ga", "Hf", "Ga", "Ga", "Hf", "Ga", "Ga", "Hf", "Hf", "Ga", "Ga", "Hf", "Ga", "Ga", "Hf", "Ga", "Ga", "Hf"], "cartesian_positions_angstrom": [[-0.553, 3.711, -11.863], [-0.069, 6.752, -11.468], [-2.456, 5.628, -11.215], [-3.218, 8.006, -9.993], [-0.068, 0.902, -9.9], [-0.183, 4.901, -9.59], [-2.668, 3.617, -9.265], [-3.786, 7.101, -8.011], [-1.254, 7.125, -7.968], [-3.803, 5.416, -7.984], [-1.256, 2.102, -7.96], [1.249, 5.505, -7.943], [-1.247, 5.475, -7.933], [-2.516, 7.439, -7.173], [0.002, 2.437, -7.157], [-2.526, 5.115, -7.15], [-0.008, 0.086, -7.13], [-0.002, 7.457, -7.115], [0.003, 5.141, -7.104], [-2.529, 8.803, -6.339], [0.008, 3.778, -6.315], [-2.52, 3.772, -6.296], [0.005, 1.265, -6.146], [-2.526, 6.293, -6.155], [0.001, 6.293, -6.12], [-3.789, 3.778, -5.394], [1.264, 3.775, -5.395], [-1.258, 3.776, -5.384], [-3.776, 6.292, -5.299], [-1.253, 1.257, -5.29], [-1.266, 6.298, -5.288], [-1.263, 7.567, -4.447], [-1.26, 5.028, -4.446], [-3.779, 5.029, -4.452], [-1.256, 2.52, -4.449], [-3.778, 7.563, -4.454], [1.263, 5.022, -4.448], [0.0, 0.0, -3.561], [0.0, 2.518, -3.561], [0.0, 5.036, -3.561], [0.0, 7.553, -3.561], [-2.518, 5.036, -3.561], [-2.518, 7.553, -3.561], [0.0, 1.259, -2.67], [0.0, 3.777, -2.67], [0.0, 6.294, -2.67], [-2.518, 3.777, -2.67], [-2.518, 6.294, -2.67], [-2.518, 8.812, -2.67], [-1.259, 8.812, -1.78], [-3.777, 6.294, -1.78], [1.259, 3.777, -1.78], [-1.259, 1.259, -1.78], [-1.259, 3.777, -1.78], [-1.259, 6.294, -1.78], [-3.777, 5.036, -0.89], [-3.777, 7.553, -0.89], [1.259, 5.036, -0.89], [-1.259, 2.518, -0.89], [-1.259, 5.036, -0.89], [-1.259, 7.553, -0.89], [0.0, 7.553, 0.0], [-2.518, 5.036, 0.0], [-2.518, 7.553, 0.0], [0.0, 0.0, 0.0], [0.0, 2.518, 0.0], [0.0, 5.036, 0.0], [-2.518, 3.777, 0.89], [-2.518, 6.294, 0.89], [-2.518, 8.812, 0.89], [0.0, 1.259, 0.89], [0.0, 3.777, 0.89], [0.0, 6.294, 0.89], [-1.259, 1.259, 1.78], [-1.259, 3.777, 1.78], [-1.259, 6.294, 1.78], [-1.259, 8.812, 1.78], [-3.777, 6.294, 1.78], [1.259, 3.777, 1.78], [-1.259, 2.518, 2.67], [-1.259, 5.036, 2.67], [-1.259, 7.553, 2.67], [-3.777, 5.036, 2.67], [-3.777, 7.553, 2.67], [1.259, 5.036, 2.67], [0.0, 0.0, 3.561], [0.0, 2.518, 3.561], [0.0, 5.036, 3.561], [-2.518, 2.518, 3.561], [-2.518, 5.036, 3.561], [-2.518, 7.553, 3.561], [-2.517, 6.308, 4.447], [0.002, 1.273, 4.449], [-2.519, 3.763, 4.452], [0.004, 3.764, 4.451], [-2.529, 8.796, 4.447], [0.0, 6.306, 4.452], [-1.258, 6.315, 5.332], [-1.252, 3.766, 5.334], [-3.778, 6.294, 5.336], [-1.257, 1.274, 5.336], [-1.268, 8.793, 5.328], [1.254, 3.761, 5.348], [-1.253, 5.046, 6.167], [1.249, 5.038, 6.182], [-3.782, 5.023, 6.176], [-1.26, 7.555, 6.281], [-1.261, 2.518, 6.285], [1.252, 2.504, 6.28], [-2.514, 5.047, 7.004], [-0.002, 5.036, 7.039], [2.504, 5.033, 7.033], [-2.521, 7.555, 7.191], [-2.515, 2.528, 7.212], [-0.01, 2.51, 7.221], [-2.523, 3.899, 7.99], [-2.519, 6.203, 8.003], [-0.012, 3.855, 8.021], [-2.524, 8.897, 8.037], [0.002, 6.218, 8.041], [-0.002, 1.142, 8.052], [-1.272, 4.254, 8.826], [-3.773, 4.221, 8.827], [-1.253, 5.884, 8.844], [-3.772, 5.866, 8.848], [1.23, 4.157, 8.869], [1.246, 5.836, 8.892], [-2.673, 7.393, 10.15], [-2.699, 3.628, 10.476], [-0.069, 4.676, 10.789], [-0.7, 1.712, 10.881], [-2.456, 9.405, 12.098], [-2.585, 5.485, 12.345], [-0.554, 7.481, 12.753], [0.739, 2.469, 13.28], [0.987, 5.441, 13.568], [-1.4, 4.156, 14.215], [-4.186, 4.497, 14.828], [-2.074, 6.631, 14.89], [0.608, 4.077, 15.811], [-1.79, 1.945, 15.849], [-4.044, 6.591, 16.564], [-1.613, 7.957, 17.168], [-1.866, 4.96, 17.186], [1.916, 4.962, 18.178], [-0.352, 2.923, 18.19], [-0.266, 6.589, 18.79], [-3.047, 6.981, 19.514], [-3.168, 4.074, 19.551], [-0.812, 1.604, 20.468], [-0.406, 4.501, 20.53], [-2.657, 9.198, 21.138], [-2.782, 5.443, 21.794], [-0.524, 7.506, 22.084]]}, "structure_relaxed_in_r2scan": {"lattice_angstrom": [[2.518, 5.035, 0.0], [-5.035, 5.035, 0.0], [1.271, -1.271, 34.468]], "species": ["Hf", "Ga", "Ga", "Ga", "Hf", "Ga", "Hf", "C", "C", "C", "C", "C", "C", "C", "C", "C", "C", "C", "C", "C", "C", "C", "C", "C", "C", "C", "C", "C", "C", "C", "C", "C", "C", "C", "C", "C", "C", "C", "C", "C", "C", "C", "C", "C", "C", "C", "C", "C", "C", "C", "C", "C", "C", "C", "C", "C", "C", "C", "C", "C", "C", "C", "C", "C", "C", "C", "C", "C", "C", "C", "C", "C", "C", "C", "C", "C", "C", "C", "C", "C", "C", "C", "C", "C", "C", "C", "C", "C", "C", "C", "C", "C", "C", "C", "C", "C", "C", "C", "C", "C", "C", "C", "C", "C", "C", "C", "C", "C", "C", "C", "C", "C", "C", "C", "C", "C", "C", "C", "C", "C", "C", "C", "C", "C", "C", "C", "C", "Hf", "Ga", "Hf", "Ga", "Ga", "Ga", "Hf", "Hf", "Ga", "Ga", "Hf", "Ga", "Ga", "Hf", "Ga", "Ga", "Hf", "Hf", "Ga", "Ga", "Hf", "Ga", "Ga", "Hf", "Ga", "Ga", "Hf"], "cartesian_positions_angstrom": [[-0.537, 3.787, -11.904], [-0.06, 6.753, -11.468], [-2.468, 5.696, -11.189], [-3.039, 8.061, -9.95], [-0.049, 1.055, -9.874], [-0.124, 4.852, -9.586], [-2.65, 3.654, -9.28], [-3.776, 7.121, -8.004], [-1.258, 7.122, -7.984], [-3.792, 5.423, -7.988], [-1.263, 2.105, -7.974], [1.244, 5.484, -7.942], [-1.251, 5.46, -7.952], [-2.515, 7.453, -7.166], [0.002, 2.439, -7.16], [-2.523, 5.122, -7.137], [-0.002, 0.081, -7.139], [-0.006, 7.453, -7.111], [-0.005, 5.139, -7.096], [-2.525, 8.806, -6.331], [0.0, 3.777, -6.317], [-2.515, 3.773, -6.301], [0.005, 1.263, -6.158], [-2.522, 6.297, -6.156], [-0.002, 6.297, -6.121], [-3.783, 3.775, -5.396], [1.258, 3.774, -5.397], [-1.256, 3.777, -5.384], [-3.776, 6.295, -5.302], [-1.253, 1.262, -5.295], [-1.266, 6.299, -5.29], [-1.262, 7.566, -4.449], [-1.26, 5.031, -4.448], [-3.778, 5.027, -4.455], [-1.257, 2.524, -4.449], [-3.776, 7.562, -4.452], [1.262, 5.028, -4.451], [0.0, 0.0, -3.561], [0.0, 2.518, -3.561], [0.0, 5.036, -3.561], [0.0, 7.553, -3.561], [-2.518, 5.036, -3.561], [-2.518, 7.553, -3.561], [0.0, 1.259, -2.67], [0.0, 3.777, -2.67], [0.0, 6.294, -2.67], [-2.518, 3.777, -2.67], [-2.518, 6.294, -2.67], [-2.518, 8.812, -2.67], [-1.259, 8.812, -1.78], [-3.777, 6.294, -1.78], [1.259, 3.777, -1.78], [-1.259, 1.259, -1.78], [-1.259, 3.777, -1.78], [-1.259, 6.294, -1.78], [-3.777, 5.036, -0.89], [-3.777, 7.553, -0.89], [1.259, 5.036, -0.89], [-1.259, 2.518, -0.89], [-1.259, 5.036, -0.89], [-1.259, 7.553, -0.89], [0.0, 7.553, 0.0], [-2.518, 5.036, 0.0], [-2.518, 7.553, 0.0], [0.0, 0.0, 0.0], [0.0, 2.518, 0.0], [0.0, 5.036, 0.0], [-2.518, 3.777, 0.89], [-2.518, 6.294, 0.89], [-2.518, 8.812, 0.89], [0.0, 1.259, 0.89], [0.0, 3.777, 0.89], [0.0, 6.294, 0.89], [-1.259, 1.259, 1.78], [-1.259, 3.777, 1.78], [-1.259, 6.294, 1.78], [-1.259, 8.812, 1.78], [-3.777, 6.294, 1.78], [1.259, 3.777, 1.78], [-1.259, 2.518, 2.67], [-1.259, 5.036, 2.67], [-1.259, 7.553, 2.67], [-3.777, 5.036, 2.67], [-3.777, 7.553, 2.67], [1.259, 5.036, 2.67], [0.0, 0.0, 3.561], [0.0, 2.518, 3.561], [0.0, 5.036, 3.561], [-2.518, 2.518, 3.561], [-2.518, 5.036, 3.561], [-2.518, 7.553, 3.561], [-2.516, 6.308, 4.449], [-0.003, 1.272, 4.451], [-2.516, 3.764, 4.453], [0.001, 3.763, 4.453], [-2.518, 8.797, 4.452], [-0.0, 6.308, 4.451], [-1.257, 6.309, 5.339], [-1.255, 3.765, 5.343], [-3.779, 6.309, 5.336], [-1.26, 1.27, 5.343], [-1.26, 8.803, 5.34], [1.258, 3.756, 5.346], [-1.251, 5.042, 6.18], [1.256, 5.031, 6.186], [-3.781, 5.041, 6.178], [-1.253, 7.555, 6.283], [-1.257, 2.513, 6.286], [1.25, 2.51, 6.294], [-2.517, 5.038, 7.01], [0.005, 5.04, 7.049], [2.512, 5.035, 7.039], [-2.516, 7.551, 7.197], [-2.509, 2.523, 7.21], [-0.013, 2.51, 7.228], [-2.522, 3.882, 7.988], [-2.518, 6.192, 8.002], [0.0, 3.857, 8.03], [-2.52, 8.902, 8.03], [0.004, 6.219, 8.05], [0.006, 1.153, 8.054], [-1.272, 4.224, 8.834], [-3.765, 4.203, 8.846], [-1.259, 5.878, 8.865], [-3.772, 5.863, 8.873], [1.245, 4.164, 8.879], [1.261, 5.86, 8.892], [-2.646, 7.428, 10.17], [-2.638, 3.592, 10.476], [-0.044, 4.826, 10.768], [-0.521, 1.765, 10.841], [-2.46, 9.469, 12.08], [-2.57, 5.489, 12.36], [-0.528, 7.558, 12.792], [0.703, 2.513, 13.29], [0.933, 5.429, 13.553], [-1.429, 4.213, 14.314], [-4.21, 4.551, 14.834], [-2.109, 6.687, 14.868], [0.587, 4.111, 15.834], [-1.83, 1.964, 15.838], [-4.067, 6.659, 16.537], [-1.645, 7.983, 17.17], [-1.877, 5.02, 17.188], [1.899, 5.018, 18.169], [-0.388, 2.948, 18.19], [-0.291, 6.656, 18.823], [-3.087, 6.999, 19.521], [-3.186, 4.109, 19.523], [-0.849, 1.648, 20.49], [-0.428, 4.547, 20.526], [-2.682, 9.247, 21.047], [-2.837, 5.424, 21.806], [-0.552, 7.544, 22.068]]}}], "notes_on_the_results": {"notes": ["the search could add or remove atoms at the chemical potentials given, as if from a reservoir, and the interface energy includes what that gained; had the two crystals been their only source, with pure elements left over, the same cells would give 3.74 J/m², or less if those elements reacted in turn"]}, "run_times": ["structure search with the learned potential PET-MAD (154 atoms): 1,119 s on 16 vCPUs (AMD EPYC).", "r²SCAN relaxation in our DFT code (154 atoms): 462 s on 16 vCPUs (AMD EPYC).", "r²SCAN single point in our DFT code (154 atoms): 347 s on 16 vCPUs (AMD EPYC)."]}